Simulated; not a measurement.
{"material": "Hg in Au", "family": "solutes and stacking faults in silver and gold", "design": {"metal": "Au", "solute": "Hg"}, "subject": "A solute's effect on the intrinsic stacking fault of an fcc metal", "method": "The DFT code: r²SCAN with PAW at 420 eV and Gaussian smearing of 0.2 eV, extrapolated to none. Periodic stacks of six close-packed layers of four atoms, with and without an intrinsic fault, have their atoms relaxed in a fixed cell, on a mesh of 15×15×5 k-points, or 17×17×6 in Cu. A solute's volume comes from the stress in a cube of 108 atoms, which the learned potential PET-OMat relaxes first. It has 6×6×6 k-points, or 3×3×3 where a solute off centre leaves too little symmetry, which moved three solutes' volumes by 0.3 to 0.8 Å³. Solutes from Ti to Co, Nb to Ru and Ta to Os are given a starting spin. If PET-OMat finds that a rattle lowers any stack with the solute, all four start from its rattled minima. Those stacks, and the ones with spin in Ag or Au, have 11×11×4 k-points, or 13×13×5 in Cu.", "check_against_measurements": {"summary": "Six pure metals' faults were compared with the medians of electron microscopy's values (among them Cockayne 1971, Stobbs 1971, Jenkins 1972, Carter 1977, Mills 1989 and Balk 2001), and the ratio between two of them was about 30% off. Five solutes' slopes were 1.6 mJ/m² off for each at.%, against 2.7 for predicting no change: Sn in Ag (Ruff 1967), and in Cu, where ours were all steeper, Al (Carter 1977 and others), Mn (Phil. Mag. A 56, 161, 1987), Zn (Howie 1961) and Ge (J. Phys. Soc. Japan 18 Suppl. II, 118, 1963), the last two being single alloys of 8 to 10 at.% that we set against other studies' pure Cu. A sixth, Mg in Al (Kritzinger 1967), whose measured change is within its own error, was missed by 36. Those slopes took the pure metal as the zero. After tests in thicker stacks the third layer replaced it, and the same five are then 0.95 mJ/m² off, which is no fresh test. Differences between solutes were tested only within Cu, while nothing checks a solute in Au or the added volume.", "properties": {"slope of the stacking-fault energy": {"bar": "missed, with an error of 1.6 mJ/m² on five solutes in Cu and Ag, which is just at the bar and beats the 2.7 of predicting no change, though counting an imprecise measurement in Al would make both about 15, and the slope's zero has since been changed", "least_change_taken_as_resolved": "2.4 mJ/m² per at.%"}}}, "limits": "All is at 0 K. The solute takes the place of a metal atom and lies at random, so it doesn't gather at the fault, and whether it would dissolve or precipitate isn't tested. Each solute has six images of itself two bond lengths away in its layer, with their spins parallel. The third layer is the slope's zero, which leaves out whatever the solute does from afar, as by swelling the lattice. For six solutes in Cu, five of them picked since their third layer lay far from the pure metal's value, stacks of twelve layers gave slopes within 1.0 mJ/m² of these with their own farthest layer as the zero, and within 2.6 with the pure metal as the zero. All four slopes that were checked in Cu were 0.4 to 1.2 mJ/m² too negative, so the sign of a slope smaller than that is unsure. A solute with spin starts from one state in each cell, and no lower one is sought. In the DFT code, another start lowered the unrelaxed stack with the solute beside the fault by 0.04 to 0.06 eV for Ti in Ag, by 0.02 for V in Au, and by under 0.01 for six other pairs. There 0.01 eV is 0.4 mJ/m² in the slope, so the sign of Ti's in Ag is unsure.", "values": [{"property": "volume that one dissolved atom adds", "value": 3.359, "unit": "Å³"}, {"property": "stacking-fault energy of the pure metal", "value": 32.428, "unit": "mJ/m²"}, {"property": "slope of the stacking-fault energy", "value": -2.899, "unit": "mJ/m² per at.%"}], "report": "Au is fcc here, with a = 4.124 Å and a bulk modulus of 153 GPa.\nIn the grain, Hg (in place of one Au, 12 neighbours at 2.94 Å and the next at 4.12) changes the volume by +3.36 Å³, or +19% of one Au atom's. The learned potential PET-OMat relaxed that cell, and r²SCAN's forces on it were too small to ask for a further step.\nAt 0 K, the intrinsic stacking fault of pure Au costs 32.4 mJ/m². With Hg as a quarter of the first, second or third layer from the fault, it costs 7.1, 23.3 or 33.3. In so thin a stack the solute's images can shift all three alike, so the third is taken as the zero. A random solution has the first two's differences from it on both sides of the fault, so each at.% changes the fault's energy by -2.90 mJ/m².", "cells": [{"cell": "clean grain", "dft_version": "0.2.0", "k_mesh": [6, 6, 6], "energy_eV": -1421658.4147126144, "stress_GPa": [[-0.0061, 0.0, 0.0], [0.0, -0.0061, 0.0], [0.0, 0.0, -0.0061]], "total_site_moment_bohr_magnetons": 0.0, "start_made_by": "the ideal lattice", "start_angstrom": {"symbols": ["Au", "Au", "Au", "Au", "Au", "Au", "Au", "Au", "Au", "Au", "Au", "Au", "Au", "Au", "Au", "Au", "Au", "Au", "Au", "Au", "Au", "Au", "Au", "Au", "Au", "Au", "Au", "Au", "Au", "Au", "Au", "Au", "Au", "Au", "Au", "Au", "Au", "Au", "Au", "Au", "Au", "Au", "Au", "Au", "Au", "Au", "Au", "Au", "Au", "Au", "Au", "Au", "Au", "Au", "Au", "Au", "Au", "Au", "Au", "Au", "Au", "Au", "Au", "Au", "Au", "Au", "Au", "Au", "Au", "Au", "Au", "Au", "Au", "Au", "Au", "Au", "Au", "Au", "Au", "Au", "Au", "Au", "Au", "Au", "Au", "Au", "Au", "Au", "Au", "Au", "Au", "Au", "Au", "Au", "Au", "Au", "Au", "Au", "Au", "Au", "Au", "Au", "Au", "Au", "Au", "Au", "Au", "Au"], "cell": [[12.3729, 0.0, 0.0], [0.0, 12.3729, 0.0], [0.0, 0.0, 12.3729]], "positions": [[0.0, 0.0, 0.0], [0.0, 2.06215, 2.06215], [2.06215, 0.0, 2.06215], [2.06215, 2.06215, 0.0], [0.0, 0.0, 4.1243], [0.0, 2.06215, 6.18645], [2.06215, 0.0, 6.18645], [2.06215, 2.06215, 4.1243], [0.0, 0.0, 8.2486], [0.0, 2.06215, 10.31075], [2.06215, 0.0, 10.31075], [2.06215, 2.06215, 8.2486], [0.0, 4.1243, 0.0], [0.0, 6.18645, 2.06215], [2.06215, 4.1243, 2.06215], [2.06215, 6.18645, 0.0], [0.0, 4.1243, 4.1243], [0.0, 6.18645, 6.18645], [2.06215, 4.1243, 6.18645], [2.06215, 6.18645, 4.1243], [0.0, 4.1243, 8.2486], [0.0, 6.18645, 10.31075], [2.06215, 4.1243, 10.31075], [2.06215, 6.18645, 8.2486], [0.0, 8.2486, 0.0], [0.0, 10.31075, 2.06215], [2.06215, 8.2486, 2.06215], [2.06215, 10.31075, 0.0], [0.0, 8.2486, 4.1243], [0.0, 10.31075, 6.18645], [2.06215, 8.2486, 6.18645], [2.06215, 10.31075, 4.1243], [0.0, 8.2486, 8.2486], [0.0, 10.31075, 10.31075], [2.06215, 8.2486, 10.31075], [2.06215, 10.31075, 8.2486], [4.1243, 0.0, 0.0], [4.1243, 2.06215, 2.06215], [6.18645, 0.0, 2.06215], [6.18645, 2.06215, 0.0], [4.1243, 0.0, 4.1243], [4.1243, 2.06215, 6.18645], [6.18645, 0.0, 6.18645], [6.18645, 2.06215, 4.1243], [4.1243, 0.0, 8.2486], [4.1243, 2.06215, 10.31075], [6.18645, 0.0, 10.31075], [6.18645, 2.06215, 8.2486], [4.1243, 4.1243, 0.0], [4.1243, 6.18645, 2.06215], [6.18645, 4.1243, 2.06215], [6.18645, 6.18645, 0.0], [4.1243, 4.1243, 4.1243], [4.1243, 6.18645, 6.18645], [6.18645, 4.1243, 6.18645], [6.18645, 6.18645, 4.1243], [4.1243, 4.1243, 8.2486], [4.1243, 6.18645, 10.31075], [6.18645, 4.1243, 10.31075], [6.18645, 6.18645, 8.2486], [4.1243, 8.2486, 0.0], [4.1243, 10.31075, 2.06215], [6.18645, 8.2486, 2.06215], [6.18645, 10.31075, 0.0], [4.1243, 8.2486, 4.1243], [4.1243, 10.31075, 6.18645], [6.18645, 8.2486, 6.18645], [6.18645, 10.31075, 4.1243], [4.1243, 8.2486, 8.2486], [4.1243, 10.31075, 10.31075], [6.18645, 8.2486, 10.31075], [6.18645, 10.31075, 8.2486], [8.2486, 0.0, 0.0], [8.2486, 2.06215, 2.06215], [10.31075, 0.0, 2.06215], [10.31075, 2.06215, 0.0], [8.2486, 0.0, 4.1243], [8.2486, 2.06215, 6.18645], [10.31075, 0.0, 6.18645], [10.31075, 2.06215, 4.1243], [8.2486, 0.0, 8.2486], [8.2486, 2.06215, 10.31075], [10.31075, 0.0, 10.31075], [10.31075, 2.06215, 8.2486], [8.2486, 4.1243, 0.0], [8.2486, 6.18645, 2.06215], [10.31075, 4.1243, 2.06215], [10.31075, 6.18645, 0.0], [8.2486, 4.1243, 4.1243], [8.2486, 6.18645, 6.18645], [10.31075, 4.1243, 6.18645], [10.31075, 6.18645, 4.1243], [8.2486, 4.1243, 8.2486], [8.2486, 6.18645, 10.31075], [10.31075, 4.1243, 10.31075], [10.31075, 6.18645, 8.2486], [8.2486, 8.2486, 0.0], [8.2486, 10.31075, 2.06215], [10.31075, 8.2486, 2.06215], [10.31075, 10.31075, 0.0], [8.2486, 8.2486, 4.1243], [8.2486, 10.31075, 6.18645], [10.31075, 8.2486, 6.18645], [10.31075, 10.31075, 4.1243], [8.2486, 8.2486, 8.2486], [8.2486, 10.31075, 10.31075], [10.31075, 8.2486, 10.31075], [10.31075, 10.31075, 8.2486]]}, "relaxed_by_dft_angstrom": {"symbols": ["Au", "Au", "Au", "Au", "Au", "Au", "Au", "Au", "Au", "Au", "Au", "Au", "Au", "Au", "Au", "Au", "Au", "Au", "Au", "Au", "Au", "Au", "Au", "Au", "Au", "Au", "Au", "Au", "Au", "Au", "Au", "Au", "Au", "Au", "Au", "Au", "Au", "Au", "Au", "Au", "Au", "Au", "Au", "Au", "Au", "Au", "Au", "Au", "Au", "Au", "Au", "Au", "Au", "Au", "Au", "Au", "Au", "Au", "Au", "Au", "Au", "Au", "Au", "Au", "Au", "Au", "Au", "Au", "Au", "Au", "Au", "Au", "Au", "Au", "Au", "Au", "Au", "Au", "Au", "Au", "Au", "Au", "Au", "Au", "Au", "Au", "Au", "Au", "Au", "Au", "Au", "Au", "Au", "Au", "Au", "Au", "Au", "Au", "Au", "Au", "Au", "Au", "Au", "Au", "Au", "Au", "Au", "Au"], "cell": [[12.3729, 0.0, 0.0], [0.0, 12.3729, 0.0], [0.0, 0.0, 12.3729]], "positions": [[0.0, 0.0, 0.0], [0.0, 2.06215, 2.06215], [2.06215, 0.0, 2.06215], [2.06215, 2.06215, 0.0], [0.0, 0.0, 4.1243], [0.0, 2.06215, 6.18645], [2.06215, 0.0, 6.18645], [2.06215, 2.06215, 4.1243], [0.0, 0.0, 8.2486], [0.0, 2.06215, 10.31075], [2.06215, 0.0, 10.31075], [2.06215, 2.06215, 8.2486], [0.0, 4.1243, 0.0], [0.0, 6.18645, 2.06215], [2.06215, 4.1243, 2.06215], [2.06215, 6.18645, 0.0], [0.0, 4.1243, 4.1243], [0.0, 6.18645, 6.18645], [2.06215, 4.1243, 6.18645], [2.06215, 6.18645, 4.1243], [0.0, 4.1243, 8.2486], [0.0, 6.18645, 10.31075], [2.06215, 4.1243, 10.31075], [2.06215, 6.18645, 8.2486], [0.0, 8.2486, 0.0], [0.0, 10.31075, 2.06215], [2.06215, 8.2486, 2.06215], [2.06215, 10.31075, 0.0], [0.0, 8.2486, 4.1243], [0.0, 10.31075, 6.18645], [2.06215, 8.2486, 6.18645], [2.06215, 10.31075, 4.1243], [0.0, 8.2486, 8.2486], [0.0, 10.31075, 10.31075], [2.06215, 8.2486, 10.31075], [2.06215, 10.31075, 8.2486], [4.1243, 0.0, 0.0], [4.1243, 2.06215, 2.06215], [6.18645, 0.0, 2.06215], [6.18645, 2.06215, 0.0], [4.1243, 0.0, 4.1243], [4.1243, 2.06215, 6.18645], [6.18645, 0.0, 6.18645], [6.18645, 2.06215, 4.1243], [4.1243, 0.0, 8.2486], [4.1243, 2.06215, 10.31075], [6.18645, 0.0, 10.31075], [6.18645, 2.06215, 8.2486], [4.1243, 4.1243, 0.0], [4.1243, 6.18645, 2.06215], [6.18645, 4.1243, 2.06215], [6.18645, 6.18645, 0.0], [4.1243, 4.1243, 4.1243], [4.1243, 6.18645, 6.18645], [6.18645, 4.1243, 6.18645], [6.18645, 6.18645, 4.1243], [4.1243, 4.1243, 8.2486], [4.1243, 6.18645, 10.31075], [6.18645, 4.1243, 10.31075], [6.18645, 6.18645, 8.2486], [4.1243, 8.2486, 0.0], [4.1243, 10.31075, 2.06215], [6.18645, 8.2486, 2.06215], [6.18645, 10.31075, 0.0], [4.1243, 8.2486, 4.1243], [4.1243, 10.31075, 6.18645], [6.18645, 8.2486, 6.18645], [6.18645, 10.31075, 4.1243], [4.1243, 8.2486, 8.2486], [4.1243, 10.31075, 10.31075], [6.18645, 8.2486, 10.31075], [6.18645, 10.31075, 8.2486], [8.2486, 0.0, 0.0], [8.2486, 2.06215, 2.06215], [10.31075, 0.0, 2.06215], [10.31075, 2.06215, 0.0], [8.2486, 0.0, 4.1243], [8.2486, 2.06215, 6.18645], [10.31075, 0.0, 6.18645], [10.31075, 2.06215, 4.1243], [8.2486, 0.0, 8.2486], [8.2486, 2.06215, 10.31075], [10.31075, 0.0, 10.31075], [10.31075, 2.06215, 8.2486], [8.2486, 4.1243, 0.0], [8.2486, 6.18645, 2.06215], [10.31075, 4.1243, 2.06215], [10.31075, 6.18645, 0.0], [8.2486, 4.1243, 4.1243], [8.2486, 6.18645, 6.18645], [10.31075, 4.1243, 6.18645], [10.31075, 6.18645, 4.1243], [8.2486, 4.1243, 8.2486], [8.2486, 6.18645, 10.31075], [10.31075, 4.1243, 10.31075], [10.31075, 6.18645, 8.2486], [8.2486, 8.2486, 0.0], [8.2486, 10.31075, 2.06215], [10.31075, 8.2486, 2.06215], [10.31075, 10.31075, 0.0], [8.2486, 8.2486, 4.1243], [8.2486, 10.31075, 6.18645], [10.31075, 8.2486, 6.18645], [10.31075, 10.31075, 4.1243], [8.2486, 8.2486, 8.2486], [8.2486, 10.31075, 10.31075], [10.31075, 8.2486, 10.31075], [10.31075, 10.31075, 8.2486]]}}, {"cell": "grain with one Hg", "site": "in place of one Au, 12 neighbours at 2.94 Å and the next at 4.12", "energy_from_the_grain_eV": 0.0, "k_mesh": [6, 6, 6], "energy_eV": -1422322.5344854759, "stress_GPa": [[-0.2771, -0.0, -0.0], [-0.0, -0.2771, -0.0], [-0.0, -0.0, -0.2771]], "total_site_moment_bohr_magnetons": 0.0, "start_made_by": "relaxation in the learned potential PET-OMat", "start_angstrom": {"symbols": ["Hg", "Au", "Au", "Au", "Au", "Au", "Au", "Au", "Au", "Au", "Au", "Au", "Au", "Au", "Au", "Au", "Au", "Au", "Au", "Au", "Au", "Au", "Au", "Au", "Au", "Au", "Au", "Au", "Au", "Au", "Au", "Au", "Au", "Au", "Au", "Au", "Au", "Au", "Au", "Au", "Au", "Au", "Au", "Au", "Au", "Au", "Au", "Au", "Au", "Au", "Au", "Au", "Au", "Au", "Au", "Au", "Au", "Au", "Au", "Au", "Au", "Au", "Au", "Au", "Au", "Au", "Au", "Au", "Au", "Au", "Au", "Au", "Au", "Au", "Au", "Au", "Au", "Au", "Au", "Au", "Au", "Au", "Au", "Au", "Au", "Au", "Au", "Au", "Au", "Au", "Au", "Au", "Au", "Au", "Au", "Au", "Au", "Au", "Au", "Au", "Au", "Au", "Au", "Au", "Au", "Au", "Au", "Au"], "cell": [[12.3729, 0.0, 0.0], [0.0, 12.3729, 0.0], [0.0, 0.0, 12.3729]], "positions": [[0.001141, 0.002503, 0.005775], [0.001141, 2.08454, 2.087812], [2.083178, 0.002503, 2.087812], [2.083178, 2.08454, 0.005775], [0.001141, 0.002503, 4.129174], [0.001141, 2.063643, 6.192225], [2.062281, 0.002503, 6.192225], [2.067293, 2.068655, 4.135982], [0.001141, 0.002503, 8.255277], [0.001141, 2.08454, 10.296638], [2.083178, 0.002503, 10.296638], [2.067293, 2.068655, 8.248468], [0.001141, 4.125902, 0.005775], [0.001141, 6.188953, 2.066915], [2.067293, 4.13271, 2.071927], [2.062281, 6.188953, 0.005775], [0.001141, 4.136008, 4.13928], [0.001141, 6.188953, 6.192225], [2.065533, 4.128034, 6.192225], [2.065533, 6.188953, 4.131306], [0.001141, 4.136008, 8.24517], [0.001141, 6.188953, 10.317535], [2.067293, 4.13271, 10.312523], [2.065533, 6.188953, 8.253144], [0.001141, 8.252005, 0.005775], [0.001141, 10.293366, 2.087812], [2.067293, 8.245196, 2.071927], [2.083178, 10.293366, 0.005775], [0.001141, 8.241898, 4.13928], [0.001141, 10.314263, 6.192225], [2.065533, 8.249872, 6.192225], [2.067293, 10.309251, 4.135982], [0.001141, 8.241898, 8.24517], [0.001141, 10.293366, 10.296638], [2.067293, 8.245196, 10.312523], [2.067293, 10.309251, 8.248468], [4.12454, 0.002503, 0.005775], [4.131349, 2.068655, 2.071927], [6.187591, 0.002503, 2.066915], [6.187591, 2.063643, 0.005775], [4.134646, 0.002503, 4.13928], [4.126672, 2.066894, 6.192225], [6.187591, 0.002503, 6.192225], [6.187591, 2.066894, 4.131306], [4.134646, 0.002503, 8.24517], [4.131349, 2.068655, 10.312523], [6.187591, 0.002503, 10.317535], [6.187591, 2.066894, 8.253144], [4.134646, 4.136008, 0.005775], [4.126672, 6.188953, 2.070166], [6.187591, 4.128034, 2.070166], [6.187591, 6.188953, 0.005775], [4.127489, 4.128851, 4.132123], [4.126646, 6.188953, 6.192225], [6.187591, 4.128007, 6.192225], [6.187591, 6.188953, 4.131279], [4.127489, 4.128851, 8.252327], [4.126672, 6.188953, 10.314284], [6.187591, 4.128034, 10.314284], [6.187591, 6.188953, 8.253171], [4.134646, 8.241898, 0.005775], [4.131349, 10.309251, 2.071927], [6.187591, 8.249872, 2.070166], [6.187591, 10.314263, 0.005775], [4.127489, 8.249055, 4.132123], [4.126672, 10.311012, 6.192225], [6.187591, 8.249899, 6.192225], [6.187591, 10.311012, 4.131306], [4.127489, 8.249055, 8.252327], [4.131349, 10.309251, 10.312523], [6.187591, 8.249872, 10.314284], [6.187591, 10.311012, 8.253144], [8.250643, 0.002503, 0.005775], [8.243834, 2.068655, 2.071927], [10.292005, 0.002503, 2.087812], [10.292005, 2.08454, 0.005775], [8.240537, 0.002503, 4.13928], [8.248511, 2.066894, 6.192225], [10.312902, 0.002503, 6.192225], [10.30789, 2.068655, 4.135982], [8.240537, 0.002503, 8.24517], [8.243834, 2.068655, 10.312523], [10.292005, 0.002503, 10.296638], [10.30789, 2.068655, 8.248468], [8.240537, 4.136008, 0.005775], [8.248511, 6.188953, 2.070166], [10.30789, 4.13271, 2.071927], [10.312902, 6.188953, 0.005775], [8.247694, 4.128851, 4.132123], [8.248537, 6.188953, 6.192225], [10.30965, 4.128034, 6.192225], [10.30965, 6.188953, 4.131306], [8.247694, 4.128851, 8.252327], [8.248511, 6.188953, 10.314284], [10.30789, 4.13271, 10.312523], [10.30965, 6.188953, 8.253144], [8.240537, 8.241898, 0.005775], [8.243834, 10.309251, 2.071927], [10.30789, 8.245196, 2.071927], [10.292005, 10.293366, 0.005775], [8.247694, 8.249055, 4.132123], [8.248511, 10.311012, 6.192225], [10.30965, 8.249872, 6.192225], [10.30789, 10.309251, 4.135982], [8.247694, 8.249055, 8.252327], [8.243834, 10.309251, 10.312523], [10.30789, 8.245196, 10.312523], [10.30789, 10.309251, 8.248468]]}, "relaxed_by_dft_angstrom": {"symbols": ["Hg", "Au", "Au", "Au", "Au", "Au", "Au", "Au", "Au", "Au", "Au", "Au", "Au", "Au", "Au", "Au", "Au", "Au", "Au", "Au", "Au", "Au", "Au", "Au", "Au", "Au", "Au", "Au", "Au", "Au", "Au", "Au", "Au", "Au", "Au", "Au", "Au", "Au", "Au", "Au", "Au", "Au", "Au", "Au", "Au", "Au", "Au", "Au", "Au", "Au", "Au", "Au", "Au", "Au", "Au", "Au", "Au", "Au", "Au", "Au", "Au", "Au", "Au", "Au", "Au", "Au", "Au", "Au", "Au", "Au", "Au", "Au", "Au", "Au", "Au", "Au", "Au", "Au", "Au", "Au", "Au", "Au", "Au", "Au", "Au", "Au", "Au", "Au", "Au", "Au", "Au", "Au", "Au", "Au", "Au", "Au", "Au", "Au", "Au", "Au", "Au", "Au", "Au", "Au", "Au", "Au", "Au", "Au"], "cell": [[12.3729, 0.0, 0.0], [0.0, 12.3729, 0.0], [0.0, 0.0, 12.3729]], "positions": [[0.001141, 0.002503, 0.005775], [0.001141, 2.08454, 2.087812], [2.083178, 0.002503, 2.087812], [2.083178, 2.08454, 0.005775], [0.001141, 0.002503, 4.129174], [0.001141, 2.063643, 6.192225], [2.062281, 0.002503, 6.192225], [2.067293, 2.068655, 4.135982], [0.001141, 0.002503, 8.255277], [0.001141, 2.08454, 10.296638], [2.083178, 0.002503, 10.296638], [2.067293, 2.068655, 8.248468], [0.001141, 4.125902, 0.005775], [0.001141, 6.188953, 2.066915], [2.067293, 4.13271, 2.071927], [2.062281, 6.188953, 0.005775], [0.001141, 4.136008, 4.13928], [0.001141, 6.188953, 6.192225], [2.065532, 4.128034, 6.192225], [2.065532, 6.188953, 4.131306], [0.001141, 4.136008, 8.24517], [0.001141, 6.188953, 10.317535], [2.067293, 4.13271, 10.312523], [2.065532, 6.188953, 8.253144], [0.001141, 8.252005, 0.005775], [0.001141, 10.293366, 2.087812], [2.067293, 8.245196, 2.071927], [2.083178, 10.293366, 0.005775], [0.001141, 8.241898, 4.13928], [0.001141, 10.314263, 6.192225], [2.065532, 8.249872, 6.192225], [2.067293, 10.309251, 4.135982], [0.001141, 8.241898, 8.24517], [0.001141, 10.293366, 10.296638], [2.067293, 8.245196, 10.312523], [2.067293, 10.309251, 8.248468], [4.12454, 0.002503, 0.005775], [4.131349, 2.068655, 2.071927], [6.187591, 0.002503, 2.066915], [6.187591, 2.063643, 0.005775], [4.134646, 0.002503, 4.13928], [4.126672, 2.066894, 6.192225], [6.187591, 0.002503, 6.192225], [6.187591, 2.066894, 4.131306], [4.134646, 0.002503, 8.24517], [4.131349, 2.068655, 10.312523], [6.187591, 0.002503, 10.317535], [6.187591, 2.066894, 8.253144], [4.134646, 4.136008, 0.005775], [4.126672, 6.188953, 2.070166], [6.187591, 4.128034, 2.070166], [6.187591, 6.188953, 0.005775], [4.127489, 4.128851, 4.132123], [4.126646, 6.188953, 6.192225], [6.187591, 4.128007, 6.192225], [6.187591, 6.188953, 4.131279], [4.127489, 4.128851, 8.252327], [4.126672, 6.188953, 10.314284], [6.187591, 4.128034, 10.314284], [6.187591, 6.188953, 8.253171], [4.134646, 8.241898, 0.005775], [4.131349, 10.309251, 2.071927], [6.187591, 8.249872, 2.070166], [6.187591, 10.314263, 0.005775], [4.127489, 8.249055, 4.132123], [4.126672, 10.311012, 6.192225], [6.187591, 8.249899, 6.192225], [6.187591, 10.311012, 4.131306], [4.127489, 8.249055, 8.252327], [4.131349, 10.309251, 10.312523], [6.187591, 8.249872, 10.314284], [6.187591, 10.311012, 8.253144], [8.250643, 0.002503, 0.005775], [8.243834, 2.068655, 2.071927], [10.292004, 0.002503, 2.087812], [10.292004, 2.08454, 0.005775], [8.240537, 0.002503, 4.13928], [8.24851, 2.066894, 6.192225], [10.312902, 0.002503, 6.192225], [10.30789, 2.068655, 4.135982], [8.240537, 0.002503, 8.24517], [8.243834, 2.068655, 10.312523], [10.292004, 0.002503, 10.296638], [10.30789, 2.068655, 8.248468], [8.240537, 4.136008, 0.005775], [8.24851, 6.188953, 2.070166], [10.30789, 4.13271, 2.071927], [10.312902, 6.188953, 0.005775], [8.247694, 4.128851, 4.132123], [8.248537, 6.188953, 6.192225], [10.30965, 4.128034, 6.192225], [10.30965, 6.188953, 4.131306], [8.247694, 4.128851, 8.252327], [8.24851, 6.188953, 10.314284], [10.30789, 4.13271, 10.312523], [10.30965, 6.188953, 8.253144], [8.240537, 8.241898, 0.005775], [8.243834, 10.309251, 2.071927], [10.30789, 8.245196, 2.071927], [10.292004, 10.293366, 0.005775], [8.247694, 8.249055, 4.132123], [8.24851, 10.311012, 6.192225], [10.30965, 8.249872, 6.192225], [10.30789, 10.309251, 4.135982], [8.247694, 8.249055, 8.252327], [8.243834, 10.309251, 10.312523], [10.30789, 8.245196, 10.312523], [10.30789, 10.309251, 8.248468]]}}, {"cell": "close-packed stack, pure, with no fault", "dft_version": "0.2.0", "k_mesh": [15, 15, 5], "energy_eV": -315924.10330173257, "stress_GPa": [[-0.015, 0.0, -0.0], [0.0, -0.015, -0.0], [-0.0, -0.0, -0.097]], "total_site_moment_bohr_magnetons": 0.0, "start_made_by": "the ideal lattice", "start_angstrom": {"symbols": ["Au", "Au", "Au", "Au", "Au", "Au", "Au", "Au", "Au", "Au", "Au", "Au", "Au", "Au", "Au", "Au", "Au", "Au", "Au", "Au", "Au", "Au", "Au", "Au"], "cell": [[5.832217, -0.0, -0.0], [2.916108, 5.050848, -0.0], [0.0, -0.0, 14.285955]], "positions": [[0.0, 0.0, 0.0], [1.458054, 2.525424, -0.0], [2.916108, -0.0, -0.0], [4.374163, 2.525424, -0.0], [1.458054, 0.841808, 2.380993], [2.916108, 3.367232, 2.380993], [4.374163, 0.841808, 2.380993], [5.832217, 3.367232, 2.380993], [2.916108, 1.683616, 4.761985], [4.374163, 4.20904, 4.761985], [5.832217, 1.683616, 4.761985], [7.290271, 4.20904, 4.761985], [4.374163, 2.525424, 7.142978], [2.916108, -0.0, 7.142978], [1.458054, 2.525424, 7.142978], [-0.0, -0.0, 7.142978], [5.832217, 3.367232, 9.52397], [4.374163, 0.841808, 9.52397], [2.916108, 3.367232, 9.52397], [1.458054, 0.841808, 9.52397], [7.290271, 4.20904, 11.904963], [5.832217, 1.683616, 11.904963], [4.374163, 4.20904, 11.904963], [2.916108, 1.683616, 11.904963]]}, "relaxed_by_dft_angstrom": {"symbols": ["Au", "Au", "Au", "Au", "Au", "Au", "Au", "Au", "Au", "Au", "Au", "Au", "Au", "Au", "Au", "Au", "Au", "Au", "Au", "Au", "Au", "Au", "Au", "Au"], "cell": [[5.832217, 0.0, 0.0], [2.916108, 5.050848, 0.0], [0.0, 0.0, 14.285955]], "positions": [[0.0, 0.0, 0.0], [1.458054, 2.525424, 0.0], [2.916109, 0.0, 0.0], [4.374163, 2.525424, 0.0], [1.458054, 0.841808, 2.380993], [2.916108, 3.367232, 2.380993], [4.374163, 0.841808, 2.380993], [5.832217, 3.367232, 2.380993], [2.916108, 1.683616, 4.761985], [4.374162, 4.20904, 4.761985], [5.832217, 1.683616, 4.761985], [7.290271, 4.20904, 4.761985], [4.374163, 2.525424, 7.142978], [2.916109, 0.0, 7.142978], [1.458054, 2.525424, 7.142978], [0.0, 0.0, 7.142978], [5.832217, 3.367232, 9.52397], [4.374163, 0.841808, 9.52397], [2.916108, 3.367232, 9.52397], [1.458054, 0.841808, 9.52397], [7.290271, 4.20904, 11.904963], [5.832217, 1.683616, 11.904963], [4.374162, 4.20904, 11.904963], [2.916108, 1.683616, 11.904963]]}}, {"cell": "close-packed stack, pure, with a fault", "dft_version": "0.2.0", "k_mesh": [15, 15, 5], "energy_eV": -315924.04367956345, "stress_GPa": [[0.1428, 0.0055, 0.0061], [0.0055, 0.1492, -0.0035], [0.0061, -0.0035, -0.6227]], "total_site_moment_bohr_magnetons": 0.0, "start_made_by": "the ideal lattice", "start_angstrom": {"symbols": ["Au", "Au", "Au", "Au", "Au", "Au", "Au", "Au", "Au", "Au", "Au", "Au", "Au", "Au", "Au", "Au", "Au", "Au", "Au", "Au", "Au", "Au", "Au", "Au"], "cell": [[5.832217, -0.0, -0.0], [2.916108, 5.050848, -0.0], [-1.458054, 0.841808, 14.285955]], "positions": [[0.0, 0.0, 0.0], [1.458054, 2.525424, -0.0], [2.916108, -0.0, -0.0], [4.374163, 2.525424, -0.0], [1.458054, 0.841808, 2.380993], [2.916108, 3.367232, 2.380993], [4.374163, 0.841808, 2.380993], [5.832217, 3.367232, 2.380993], [2.916108, 1.683616, 4.761985], [4.374163, 4.20904, 4.761985], [5.832217, 1.683616, 4.761985], [7.290271, 4.20904, 4.761985], [4.374163, 2.525424, 7.142978], [5.832217, 5.050848, 7.142978], [1.458054, 2.525424, 7.142978], [2.916108, 5.050848, 7.142978], [5.832217, 3.367232, 9.52397], [4.374163, 0.841808, 9.52397], [2.916108, 3.367232, 9.52397], [1.458054, 0.841808, 9.52397], [1.458054, 4.20904, 11.904963], [0.0, 1.683616, 11.904963], [4.374163, 4.20904, 11.904963], [2.916108, 1.683616, 11.904963]]}, "relaxed_by_dft_angstrom": {"symbols": ["Au", "Au", "Au", "Au", "Au", "Au", "Au", "Au", "Au", "Au", "Au", "Au", "Au", "Au", "Au", "Au", "Au", "Au", "Au", "Au", "Au", "Au", "Au", "Au"], "cell": [[5.832217, 0.0, 0.0], [2.916108, 5.050848, 0.0], [-1.458054, 0.841808, 14.285955]], "positions": [[-7.6e-05, 4.4e-05, 0.008715], [1.457978, 2.525468, 0.008715], [2.916033, 4.4e-05, 0.008715], [4.374087, 2.525468, 0.008715], [1.45807, 0.841799, 2.394103], [2.916124, 3.367223, 2.394103], [4.374178, 0.841799, 2.394103], [5.832232, 3.367223, 2.394103], [2.916099, 1.683621, 4.766628], [4.374153, 4.209045, 4.766628], [5.832208, 1.683621, 4.766628], [7.290262, 4.209045, 4.766628], [4.374172, 2.525419, 7.138335], [5.832226, 5.050843, 7.138335], [1.458063, 2.525419, 7.138335], [2.916117, 5.050843, 7.138335], [5.832201, 3.367241, 9.51086], [4.374147, 0.841817, 9.51086], [2.916093, 3.367241, 9.51086], [1.458039, 0.841817, 9.51086], [1.45813, 4.208996, 11.896248], [7.6e-05, 1.683572, 11.896248], [4.374238, 4.208996, 11.896248], [2.916184, 1.683572, 11.896248]]}}, {"cell": "close-packed stack, one Hg, with no fault", "k_mesh": [15, 15, 5], "energy_eV": -316588.23615263705, "stress_GPa": [[-0.0239, 0.0, -0.0], [0.0, -0.0239, -0.0], [-0.0, -0.0, -0.0826]], "total_site_moment_bohr_magnetons": 0.0, "start_made_by": "the ideal lattice", "start_angstrom": {"symbols": ["Hg", "Au", "Au", "Au", "Au", "Au", "Au", "Au", "Au", "Au", "Au", "Au", "Au", "Au", "Au", "Au", "Au", "Au", "Au", "Au", "Au", "Au", "Au", "Au"], "cell": [[5.847773, -0.0, 0.0], [2.923887, 5.06432, 0.0], [0.0, -0.0, 14.32406]], "positions": [[0.0, 0.0, 0.0], [1.461943, 2.53216, 0.0], [2.923887, -0.0, 0.0], [4.38583, 2.53216, 0.0], [1.461943, 0.844053, 2.387343], [2.923887, 3.376213, 2.387343], [4.38583, 0.844053, 2.387343], [5.847773, 3.376213, 2.387343], [2.923887, 1.688107, 4.774687], [4.38583, 4.220267, 4.774687], [5.847773, 1.688107, 4.774687], [7.309716, 4.220267, 4.774687], [4.38583, 2.53216, 7.16203], [2.923887, -0.0, 7.16203], [1.461943, 2.53216, 7.16203], [0.0, -0.0, 7.16203], [5.847773, 3.376213, 9.549373], [4.38583, 0.844053, 9.549373], [2.923887, 3.376213, 9.549373], [1.461943, 0.844053, 9.549373], [7.309716, 4.220267, 11.936717], [5.847773, 1.688107, 11.936717], [4.38583, 4.220267, 11.936717], [2.923887, 1.688107, 11.936717]]}, "relaxed_by_dft_angstrom": {"symbols": ["Hg", "Au", "Au", "Au", "Au", "Au", "Au", "Au", "Au", "Au", "Au", "Au", "Au", "Au", "Au", "Au", "Au", "Au", "Au", "Au", "Au", "Au", "Au", "Au"], "cell": [[5.847773, 0.0, 0.0], [2.923887, 5.06432, 0.0], [0.0, 0.0, 14.32406]], "positions": [[-0.0, -0.0, 0.0], [1.461943, 2.53216, -0.0], [2.923886, -0.0, 0.0], [4.38583, 2.53216, 0.0], [1.469934, 0.848667, 2.421658], [2.923887, 3.366986, 2.421658], [4.377839, 0.848667, 2.421658], [5.847773, 3.376213, 2.388201], [2.923887, 1.688107, 4.806529], [4.387906, 4.219068, 4.784763], [5.847773, 1.690504, 4.784763], [7.30764, 4.219068, 4.784763], [4.38583, 2.53216, 7.16203], [2.923886, -0.0, 7.16203], [1.461943, 2.53216, 7.16203], [-0.0, -0.0, 7.16203], [5.847773, 3.376213, 9.517531], [4.383753, 0.845252, 9.539297], [2.923887, 3.373816, 9.539297], [1.46402, 0.845252, 9.539297], [7.301725, 4.215653, 11.902402], [5.847773, 1.697334, 11.902402], [4.393821, 4.215653, 11.902402], [2.923887, 1.688107, 11.935859]]}}, {"cell": "close-packed stack, one Hg in layer 1 from a fault", "k_mesh": [15, 15, 5], "energy_eV": -316588.2229504536, "stress_GPa": [[0.1298, 0.0033, -0.0006], [0.0033, 0.1337, 0.0004], [-0.0006, 0.0004, -0.4757]], "total_site_moment_bohr_magnetons": 0.0, "start_made_by": "the ideal lattice", "start_angstrom": {"symbols": ["Hg", "Au", "Au", "Au", "Au", "Au", "Au", "Au", "Au", "Au", "Au", "Au", "Au", "Au", "Au", "Au", "Au", "Au", "Au", "Au", "Au", "Au", "Au", "Au"], "cell": [[5.847773, -0.0, 0.0], [2.923887, 5.06432, 0.0], [-1.461943, 0.844053, 14.32406]], "positions": [[0.0, 0.0, 0.0], [1.461943, 2.53216, 0.0], [2.923887, -0.0, 0.0], [4.38583, 2.53216, 0.0], [1.461943, 0.844053, 2.387343], [2.923887, 3.376213, 2.387343], [4.38583, 0.844053, 2.387343], [5.847773, 3.376213, 2.387343], [2.923887, 1.688107, 4.774687], [4.38583, 4.220267, 4.774687], [5.847773, 1.688107, 4.774687], [7.309716, 4.220267, 4.774687], [4.38583, 2.53216, 7.16203], [5.847773, 5.06432, 7.16203], [1.461943, 2.53216, 7.16203], [2.923887, 5.06432, 7.16203], [5.847773, 3.376213, 9.549373], [4.38583, 0.844053, 9.549373], [2.923887, 3.376213, 9.549373], [1.461943, 0.844053, 9.549373], [1.461943, 4.220267, 11.936717], [0.0, 1.688107, 11.936717], [4.38583, 4.220267, 11.936717], [2.923887, 1.688107, 11.936717]]}, "relaxed_by_dft_angstrom": {"symbols": ["Hg", "Au", "Au", "Au", "Au", "Au", "Au", "Au", "Au", "Au", "Au", "Au", "Au", "Au", "Au", "Au", "Au", "Au", "Au", "Au", "Au", "Au", "Au", "Au"], "cell": [[5.847773, 0.0, 0.0], [2.923887, 5.06432, 0.0], [-1.461943, 0.844053, 14.32406]], "positions": [[0.000297, -0.000171, -0.001037], [1.467166, 2.529145, 0.008064], [2.92421, 0.005545, 0.008895], [4.381189, 2.529107, 0.008895], [1.468955, 0.84781, 2.429005], [2.924139, 3.368263, 2.429005], [4.379121, 0.847927, 2.430075], [5.847879, 3.376152, 2.394825], [2.923328, 1.688429, 4.810396], [4.388028, 4.218998, 4.786877], [5.848208, 1.690935, 4.786369], [7.307485, 4.218476, 4.786369], [4.388257, 2.53284, 7.160032], [5.848398, 5.061878, 7.160032], [1.459439, 2.533606, 7.162297], [2.923077, 5.064787, 7.156355], [5.843948, 3.378422, 9.526962], [4.385371, 0.844318, 9.528198], [2.927289, 3.378046, 9.523627], [1.462057, 0.84019, 9.523627], [1.462227, 4.2108, 11.897091], [0.00834, 1.692595, 11.897091], [4.385212, 4.220623, 11.929174], [2.915205, 1.693119, 11.898377]]}}, {"cell": "close-packed stack, one Hg in layer 2 from a fault", "k_mesh": [15, 15, 5], "energy_eV": -316588.1931349564, "stress_GPa": [[0.1389, 0.0046, 0.0029], [0.0046, 0.1442, -0.0017], [0.0029, -0.0017, -0.5637]], "total_site_moment_bohr_magnetons": 0.0, "start_made_by": "the ideal lattice", "start_angstrom": {"symbols": ["Au", "Au", "Au", "Au", "Hg", "Au", "Au", "Au", "Au", "Au", "Au", "Au", "Au", "Au", "Au", "Au", "Au", "Au", "Au", "Au", "Au", "Au", "Au", "Au"], "cell": [[5.847773, -0.0, 0.0], [2.923887, 5.06432, 0.0], [-1.461943, 0.844053, 14.32406]], "positions": [[0.0, 0.0, 0.0], [1.461943, 2.53216, 0.0], [2.923887, -0.0, 0.0], [4.38583, 2.53216, 0.0], [1.461943, 0.844053, 2.387343], [2.923887, 3.376213, 2.387343], [4.38583, 0.844053, 2.387343], [5.847773, 3.376213, 2.387343], [2.923887, 1.688107, 4.774687], [4.38583, 4.220267, 4.774687], [5.847773, 1.688107, 4.774687], [7.309716, 4.220267, 4.774687], [4.38583, 2.53216, 7.16203], [5.847773, 5.06432, 7.16203], [1.461943, 2.53216, 7.16203], [2.923887, 5.06432, 7.16203], [5.847773, 3.376213, 9.549373], [4.38583, 0.844053, 9.549373], [2.923887, 3.376213, 9.549373], [1.461943, 0.844053, 9.549373], [1.461943, 4.220267, 11.936717], [0.0, 1.688107, 11.936717], [4.38583, 4.220267, 11.936717], [2.923887, 1.688107, 11.936717]]}, "relaxed_by_dft_angstrom": {"symbols": ["Au", "Au", "Au", "Au", "Hg", "Au", "Au", "Au", "Au", "Au", "Au", "Au", "Au", "Au", "Au", "Au", "Au", "Au", "Au", "Au", "Au", "Au", "Au", "Au"], "cell": [[5.847773, 0.0, 0.0], [2.923887, 5.06432, 0.0], [-1.461943, 0.844053, 14.32406]], "positions": [[-0.009586, -0.005634, -0.023915], [1.462029, 2.543279, -0.023915], [2.933968, -0.00582, -0.026482], [4.386152, 2.531974, 0.002522], [1.462322, 0.843835, 2.38885], [2.924709, 3.375739, 2.399693], [4.385989, 0.844564, 2.398949], [5.847411, 3.37582, 2.398949], [2.931524, 1.69208, 4.810125], [4.386208, 4.211666, 4.810125], [5.840237, 1.692458, 4.810666], [7.309532, 4.220373, 4.780627], [4.38576, 2.5322, 7.191619], [5.849274, 5.063454, 7.169644], [1.461897, 2.534083, 7.167541], [2.922199, 5.063399, 7.167541], [5.850353, 3.377061, 9.541182], [4.386386, 0.841395, 9.541182], [2.921027, 3.377864, 9.537949], [1.461063, 0.844561, 9.538254], [1.465081, 4.218455, 11.916418], [-0.000937, 1.688647, 11.919079], [4.382087, 4.217812, 11.911999], [2.924141, 1.692575, 11.911999]]}}, {"cell": "close-packed stack, one Hg in layer 3 from a fault", "k_mesh": [15, 15, 5], "energy_eV": -316588.17455066316, "stress_GPa": [[0.1469, 0.0045, 0.0036], [0.0045, 0.1521, -0.0021], [0.0036, -0.0021, -0.6339]], "total_site_moment_bohr_magnetons": 0.0, "start_made_by": "the ideal lattice", "start_angstrom": {"symbols": ["Au", "Au", "Au", "Au", "Au", "Au", "Au", "Au", "Hg", "Au", "Au", "Au", "Au", "Au", "Au", "Au", "Au", "Au", "Au", "Au", "Au", "Au", "Au", "Au"], "cell": [[5.847773, -0.0, 0.0], [2.923887, 5.06432, 0.0], [-1.461943, 0.844053, 14.32406]], "positions": [[0.0, 0.0, 0.0], [1.461943, 2.53216, 0.0], [2.923887, -0.0, 0.0], [4.38583, 2.53216, 0.0], [1.461943, 0.844053, 2.387343], [2.923887, 3.376213, 2.387343], [4.38583, 0.844053, 2.387343], [5.847773, 3.376213, 2.387343], [2.923887, 1.688107, 4.774687], [4.38583, 4.220267, 4.774687], [5.847773, 1.688107, 4.774687], [7.309716, 4.220267, 4.774687], [4.38583, 2.53216, 7.16203], [5.847773, 5.06432, 7.16203], [1.461943, 2.53216, 7.16203], [2.923887, 5.06432, 7.16203], [5.847773, 3.376213, 9.549373], [4.38583, 0.844053, 9.549373], [2.923887, 3.376213, 9.549373], [1.461943, 0.844053, 9.549373], [1.461943, 4.220267, 11.936717], [0.0, 1.688107, 11.936717], [4.38583, 4.220267, 11.936717], [2.923887, 1.688107, 11.936717]]}, "relaxed_by_dft_angstrom": {"symbols": ["Au", "Au", "Au", "Au", "Au", "Au", "Au", "Au", "Hg", "Au", "Au", "Au", "Au", "Au", "Au", "Au", "Au", "Au", "Au", "Au", "Au", "Au", "Au", "Au"], "cell": [[5.847773, 0.0, 0.0], [2.923887, 5.06432, 0.0], [-1.461943, 0.844053, 14.32406]], "positions": [[0.000366, -0.000211, -0.029959], [1.461643, 2.532334, -0.003917], [2.924113, -0.000898, -0.000781], [4.386721, 2.532413, -0.000781], [1.453098, 0.839318, 2.365645], [2.923565, 3.386242, 2.365645], [4.39483, 0.838857, 2.365217], [5.848267, 3.375928, 2.396086], [2.923852, 1.688127, 4.778645], [4.385958, 4.220193, 4.779333], [5.847746, 1.688147, 4.779809], [7.309668, 4.22027, 4.779809], [4.394216, 2.53691, 7.193064], [5.847852, 5.054682, 7.193064], [1.453516, 2.537026, 7.193742], [2.923865, 5.064332, 7.16232], [5.846694, 3.376837, 9.573476], [4.386836, 0.843472, 9.54736], [2.924457, 3.378089, 9.547044], [1.460604, 0.842622, 9.547044], [1.464505, 4.219442, 11.925033], [0.001995, 1.686301, 11.925033], [4.382979, 4.221913, 11.9334], [2.92148, 1.689496, 11.925271]]}}], "run_times": ["r²SCAN equation of state in the DFT code (1 atoms): 14 s on 16 vCPUs (Intel Xeon).", "vibrations with the learned potential PET-OMat (108 atoms): 68 s on 16 vCPUs (Intel Xeon).", "search for sites, and vibrations, with the learned potential PET-OMat (108 atoms): 107 s on 16 vCPUs (AMD EPYC).", "r²SCAN relaxation, 4 runs (24 to 108 atoms): 36 to 316 s each on 16 vCPUs (AMD EPYC, Intel Xeon).", "r²SCAN relaxation, 4 runs (24 atoms): 57 to 205 s each on 60 vCPUs (AMD EPYC).", "search for states of lower symmetry with the learned potential PET-OMat (24 atoms): 17 s on 16 vCPUs (AMD EPYC)."]}